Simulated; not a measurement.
{"formula": "Ca3Ni2Si4", "space_group": "C2/m", "property": "plasma frequency and Fermi velocity", "method": {"name": "r²SCAN", "program": "The DFT code and BoltzTraP2 26.3.1", "known_error": "In our tests on 28 metals, its plasma frequencies missed the measured ones by 13% in the median and were mostly too high, most of all in the magnets Fe and FeSn, at 1.7 and 2.6 times the measured."}, "notes": ["BoltzTraP2 interpolated the bands from 907 irreducible k-points. The sums over the Fermi surface are at 300 K, without spin–orbit coupling. The plasma frequency is Drude's, unscreened. All electrons are taken to have one mean free path λ, which isn't calculated. Correlations that make electrons heavier are left out."], "caution": "The crystal's structure or ground state is in some doubt; see the notes after the results.", "values": {"plasma_frequency_eV": 3.48, "rms_fermi_velocity_1e5_m_per_s": 4.51, "resistivity_times_mean_free_path_1e-16_ohm_m2": 19.7, "lowest_plasma_frequency_eV": 2.51, "highest_plasma_frequency_eV": 4.44, "resistivity_times_mean_free_path_along_best_axis_1e-16_ohm_m2": 12.5, "resistivity_times_mean_free_path_along_worst_axis_1e-16_ohm_m2": 34.6}, "structure": {"cell": {"a": 10.918, "b": 3.862, "c": 8.576, "beta": 109.73}, "sites": [["Ca", "2a", 0, 0, 0], ["Ca", "4i", 0.399, 0, 0.316], ["Ni", "4i", 0.3194, 0, 0.6944], ["Si", "4i", 0.1595, 0, 0.4318], ["Si", "4i", 0.2768, 0, 0.9341]], "relaxed_in": "r²SCAN", "starting_structure": "a calculated one from the Alexandria database"}, "ground_state": {"method": "r²SCAN", "program": "dft", "energy_above_hull_meV_per_atom": 68, "magnetic_order": "none"}, "notes_on_the_results": {"notes": ["The plasma frequency is 4.44 eV along b, 3.22 at 19° from c and 2.51 at 19° from the normal to the bc plane, with a root mean square of 3.48. On their own k-mesh, these sums have 0.43 states per eV and atom at the Fermi level.", "The resistivity times λ is 12.5 × 10⁻¹⁶ Ω m² along b, 23.1 at 12° from c and 34.6 at 12° from the normal to the bc plane, with a harmonic mean of 19.7.", "The remaining notes are on the crystal's structure and ground state.", "The crystal's relaxation moved far from the starting structure.", "Another structure of this formula, one from Alexandria in space group C2/m too but with its atoms arranged differently, lies 25 meV per atom below the crystal."]}, "run_times": {"this_property": ["r²SCAN single point with band energies, 5 runs (9 atoms, 240 k-points): from 9 s (bands at 320 k-points) to 17 s (bands at 907 k-points) on 16 vCPUs (Intel Xeon), summing to 64 s.", "BoltzTraP2, band interpolation and Boltzmann transport, 3 runs (9 atoms, 5 bands): from 2 s (134 irreducible k-points) to 4 s (907 irreducible k-points) on 4 vCPUs (AMD EPYC), summing to 9 s.", "Together these used 18 vCPU-minutes."]}}